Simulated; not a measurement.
{"series": "Knocking Mg, kicked with any ligands of its own, off MgO, along the normal", "what_changes": "the face and its ending, and with them the slab", "about": "These values are gathered from the members' own records, and the series may have further members that aren't given here. A pair of members is compared in the methods that have both. The methods disagree on it if two put it in opposite orders, each by more than any stated margin, and it's otherwise too close to tell if one is within that margin. Signs are counted likewise. A percentage is null where the mean size is within the margin. Agreement between methods doesn't show that they're right.", "quantities": [{"quantity": "the least kick that takes it off, in eV", "methods_and_checks": ["Molecular dynamics in r²SCAN in VASP, on few k-points, with each threshold found to within 3%. Where surfaces are compared, each has one site, chosen for its few bonds to the host, and beside a foreign atom if any is. It needn't be the easiest site. A group's atoms all get the same velocity, and the threshold for a recoil of just one of them could be quite different. A sample was searched again in other functionals. Three thresholds in r²SCAN were checked against electron-beam damage. A threshold's largest part is the energy to free an atom, which was checked by 24 elements' cohesive energies, without zero-point or spin–orbit terms. In r²SCAN those are a mean of 0.36 eV (6%) off, and the differences between elements 0.51 eV (25%), of which 94% have the right sign. The three thresholds meet the marks that were set beforehand, and those differences miss theirs, of 20%. Neither check has a surface of this sort, so it's unchecked."], "members": [{"member": "bare MgO(100): Mg from atom 64, with 5 bonds to O", "r²SCAN": 12.3, "PBEsol": 11.7, "RPBE": 10.8}, {"member": "fluorinated MgO(111), with 13.1 bridging F per nm²: Mg from atom 60, with 6 bonds to F and O", "note": "It probably has to squeeze past another atom.", "r²SCAN": 16.0}, {"member": "hydroxylated MgO(111), with 13.1 bridging OH per nm²: Mg from atom 72, with 6 bonds to O", "note": "It probably has to squeeze past another atom. Its own record lists doubts.", "r²SCAN": 21.5, "PBEsol": 19.9, "RPBE": 19.3}], "agreement": {"margin": 0.3, "all methods": {"on_each_member's_sign": {"agree": 2, "disagree": 0}, "on_each_pair's_order": {"agree": 1, "disagree": 0}}, "PBEsol against r²SCAN": {"on_each_member's_sign": {"agree": 2, "disagree": 0}, "on_each_pair's_order": {"agree": 1, "disagree": 0}, "mean_difference": -1.1, "mean_absolute_difference_as_percent_of_the_mean_size": 6.5, "mean_absolute_difference_in_changes_between_members_as_percent_of_their_mean_size": 10.9}, "RPBE against r²SCAN": {"on_each_member's_sign": {"agree": 2, "disagree": 0}, "on_each_pair's_order": {"agree": 1, "disagree": 0}, "mean_difference": -1.85, "mean_absolute_difference_as_percent_of_the_mean_size": 10.9, "mean_absolute_difference_in_changes_between_members_as_percent_of_their_mean_size": 7.6}}}, {"quantity": "the frozen removal energy, in eV", "methods_and_checks": ["In VASP, on few k-points. The energy to take the kicked atoms far away with every atom frozen, theirs and the slab's, as single points on the r²SCAN structure. The slab and the free atoms are each neutral, and each the lowest that a few starting spins led to. The other methods start from r²SCAN's electronic states, and only rVV10 has long-range dispersion. Nothing relaxes, so it's more than a desorption energy. It can't be measured."], "members": [{"member": "bare MgO(100): Mg from atom 64, with 5 bonds to O", "r²SCAN": 11.17, "r²SCAN+rVV10": 11.31, "PBEsol": 10.57, "RPBE": 9.47, "HSE06": 11.43}, {"member": "fluorinated MgO(111), with 13.1 bridging F per nm²: Mg from atom 60, with 6 bonds to F and O", "r²SCAN": 12.65, "r²SCAN+rVV10": 12.8, "PBEsol": 11.94, "RPBE": 10.7, "HSE06": 12.83}, {"member": "hydroxylated MgO(111), with 13.1 bridging OH per nm²: Mg from atom 72, with 6 bonds to O", "note": "Its own record lists doubts.", "r²SCAN": 12.16, "r²SCAN+rVV10": 12.32, "PBEsol": 11.42, "RPBE": 10.19, "HSE06": 12.64}], "agreement": {"margin": 0.1, "all methods": {"on_each_member's_sign": {"agree": 3, "disagree": 0}, "on_each_pair's_order": {"agree": 3, "disagree": 0}}, "r²SCAN+rVV10 against r²SCAN": {"on_each_member's_sign": {"agree": 3, "disagree": 0}, "on_each_pair's_order": {"agree": 3, "disagree": 0}, "mean_difference": 0.15, "mean_absolute_difference_as_percent_of_the_mean_size": 1.3, "mean_absolute_difference_in_changes_between_members_as_percent_of_their_mean_size": 1.4}, "PBEsol against r²SCAN": {"on_each_member's_sign": {"agree": 3, "disagree": 0}, "on_each_pair's_order": {"agree": 3, "disagree": 0}, "mean_difference": -0.683, "mean_absolute_difference_as_percent_of_the_mean_size": 5.7, "mean_absolute_difference_in_changes_between_members_as_percent_of_their_mean_size": 9.5}, "RPBE against r²SCAN": {"on_each_member's_sign": {"agree": 3, "disagree": 0}, "on_each_pair's_order": {"agree": 3, "disagree": 0}, "mean_difference": -1.87, "mean_absolute_difference_as_percent_of_the_mean_size": 15.6, "mean_absolute_difference_in_changes_between_members_as_percent_of_their_mean_size": 18.2}, "HSE06 against r²SCAN": {"on_each_member's_sign": {"agree": 3, "disagree": 0}, "on_each_pair's_order": {"agree": 3, "disagree": 0}, "mean_difference": 0.307, "mean_absolute_difference_as_percent_of_the_mean_size": 2.6, "mean_absolute_difference_in_changes_between_members_as_percent_of_their_mean_size": 20.3}}}]}